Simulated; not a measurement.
{"formula": "Rh3S4", "space_group": "Fd-3m", "property": "orbital make-up of the electronic states", "method": {"name": "r²SCAN, with Löwdin's projections of the states", "program": "our DFT code", "known_error": "In our tests on 61 crystals, our DFT code and VASP agreed within 0.05 eV on a centre and 1 point on a share nine times in ten, but another choice of orbitals often changes a share by 10 to 60% of itself, and typically moves a centre by 0.1 eV, or by 0.3 for an early metal's d and 0.7 for a metal's p."}, "notes": ["Our DFT code projects the states on free atoms' orbitals, made orthogonal by Löwdin's method, and our own script averages over energy, so counts and shares are approximate.", "A shell's centre is the mean energy of the middle 80% of its filled states, over all its element's atoms, and its marks are the means around their 10% and 90% points. Its count includes its share of the bonds, so a formally empty shell has one too.", "Energies are from the Fermi level, and states are counted down to −12 eV, or −17 for S 3p. A shell may have gaps between its marks, so its centre is a mean and needn't be a level. Weight in a distant band can pull a mark far out, and the centre too.", "Densities of states are of both spins, and are converged to about 5%, except beside narrow peaks and in dips. Those at the Fermi level are averaged over about 0.1 eV, so beside a steep edge they take in its tail.", "The rest of the states lies in shells that aren't named, such as most elements' outer s, or in no orbital, as between the atoms. Most metals' empty p shells aren't projected on, so their neighbours' counts and shares take in part of that weight."], "caution": "The crystal's structure or ground state is in some doubt; see the notes after the results.", "values": {"filled_shells": {"Rh 4d": {"electrons_per_atom": 7.9, "centre_eV": -2.98, "lower_mark_eV": -5.9, "upper_mark_eV": -0.9}, "S 3p": {"electrons_per_atom": 4.3, "centre_eV": -4.63, "lower_mark_eV": -6.6, "upper_mark_eV": -1.3}}, "states_at_the_fermi_level_per_eV_per_atom": 0.34, "mean_states_per_eV_per_atom_in_ranges_from_the_fermi_level": {"−1.5 to 0 eV": 0.66, "−0.3 to 0 eV": 0.53, "0 to 0.3 eV": 0.58, "0 to 1.5 eV": 0.3}, "shares_at_the_fermi_level_percent": {"Rh 4d": 54, "S 3p": 38, "the rest": 8}, "states_at_the_fermi_level_per_eV_per_atom_of_its_element": {"Rh 4d": 0.43, "S 3p": 0.22}}, "structure": {"origin_choice": 2, "cell": {"a": 9.808}, "sites": [["Rh", "8a", 0.125, 0.125, 0.125], ["Rh", "16d", 0.5, 0.5, 0.5], ["S", "32e", 0.2583, 0.2583, 0.2583]], "relaxed_in": "r²SCAN", "starting_structure": "a guess, made by putting other elements into another crystal's structure, and relaxing or resizing it with learned potentials"}, "ground_state": {"method": "r²SCAN", "program": "our DFT code", "energy_above_hull_meV_per_atom": 72, "magnetic_order": "antiferromagnetic", "kind_of_order_is_decided_in_this_method": false}, "notes_on_the_results": {"notes": ["Within 1.5 eV of the Fermi level the density of states, per eV and atom and averaged over about 0.1 eV, is highest (1.46) at the lower end of that range. Unaveraged, it is under 0.002, as in a gap or a very light band, from about +0.97 to +1.27 eV.", "The remaining notes are on the crystal's structure and ground state.", "The crystal lies 72 meV per atom above another structure of this formula, one from the Materials Project in space group C2/m.", "The magnetic order is undecided, since the lowest states are too close to rank with confidence. Only some starts reach its moments, and DFT often gives such a metal moments that the real one lacks, so this one's may not be real.", "Relaxing the crystal in its magnetic order failed or led to another order, so its structure is not its own minimum."]}, "run_times": {"this_property": ["Our DFT code, r²SCAN single point with density of states (14 atoms, 7×7×7 k-mesh, 12×12×12 k-mesh for the density of states, spin-polarised): 48 s on 16 vCPUs (Intel Xeon)."]}}